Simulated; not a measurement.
{"formula": "BiTaO4", "space_group": "I4_1/a", "property": "spin–orbit splittings at the band edges", "method": {"name": "r²SCAN with spin–orbit coupling", "program": "dft", "known_error": "In our tests on 11 semiconductors with no atom heavier than tellurium, r²SCAN's split-off energies were typically 5% under the measured ones (in Carrier and Wei, arXiv:cond-mat/0403409), while its gaps are usually too narrow, and its spin splittings have had only one test against measurement (Sakano et al., arXiv:1205.3005)."}, "notes": ["The bands, and so the gap, were made self-consistent with spin–orbit coupling, with no atom moved.", "The crystal has an inversion, which with time reversal keeps every level twofold, so no band's spins are split.", "Coordinates of k are in the reciprocal axes of the conventional cell.", "The remaining notes are on the crystal's structure and ground state.", "With spin–orbit coupling a gap in r²SCAN is usually too narrow, so it needn't be nearer the real one than the gap without."], "caution": "The crystal's structure or ground state is in some doubt; see the notes after the results.", "structure": {"origin_choice": 2, "cell": {"a": 5.324, "c": 11.322}, "sites": [["Bi", "4a", 0, 0.25, 0.125], ["Ta", "4b", 0, 0.25, 0.625], ["O", "16f", 0.1718, 0.0073, 0.7137]], "relaxed_in": "r²SCAN", "starting_structure": "a calculated one from the Alexandria database"}, "values": {"r²SCAN_gap_without_the_coupling_eV": 3.81, "r²SCAN_gap_with_the_coupling_eV": 3.23, "valence_top_at": "near k = (0.43, 0.39, 0.01)", "conduction_bottom_at": "near k = (0.14, 0.39, 0.02)", "valence_spin_splitting_meV": 0, "valence_spin_splitting_coefficient_α_eV_Å": 0, "conduction_spin_splitting_meV": 0, "conduction_spin_splitting_coefficient_α_eV_Å": 0}, "measured": ["Measured on BiTaO4 (phase not stated): band gap 2.6 eV.", "Measured on BiTaO4 (P-1): band gap 2.77 eV (powder, UV-visible diffuse reflectance).", "Measured on BiTaO4 (phase not stated): band gap 2.7 eV."], "ground_state": {"method": "r²SCAN", "program": "dft", "energy_above_hull_meV_per_atom": 66, "magnetic_order": "none"}, "notes_on_the_results": {"notes": ["Without the coupling, neither edge is a threefold level that lies clear of the other bands, so no split-off energy is given.", "The remaining notes are on the crystal's structure and ground state.", "The crystal lies 66 meV per atom above another structure of this formula, a measured one (COD 1532721) in space group Pnna.", "Without spin–orbit coupling, a wide gap in r²SCAN of an oxide of Bi is typically within about 10% of the measured edge of absorption."]}, "run_times": {"this_property": ["r²SCAN+SOC single point with band energies (12 atoms, 75 k-points, with a search for the band edges over many further k-points): 11 s on 16 vCPUs (AMD EPYC)."]}}